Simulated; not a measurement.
{"formula": "LaAuOTe", "space_group": "Cmme", "property": "large polarons", "method": {"name": "r²SCAN, by Fröhlich's model and Feynman's solution of it, from the band masses, the Born charges and the vibrations at Γ", "program": "dft", "known_error": "In our tests on six simple semiconductors and halides, the electrons' coupling lay within 20% of the value that follows from measurements in five (listed by Devreese, arXiv:cond-mat/0004497) and was half of it in CuCl (whose measured phonon we took from memory), and holes, edges of d or f bands and compounds of Pb, Bi or Po weren't tested."}, "notes": ["Spin–orbit coupling is left out. Where an edge is made of the levels of Au or Te, other than s levels, it can change that carrier's mass severalfold, and the other values change with the mass.", "Masses are in electron masses, at the polar phonons' energy from each band edge, and α is the Fröhlich coupling. The model leaves out short-range forces, which can trap a carrier whatever its α.", "Here k is in the reciprocal vectors of the cell that is given.", "The remaining notes are on the crystal's structure and ground state.", "With spin–orbit coupling a gap in r²SCAN is usually too narrow, so it needn't be nearer the real one than the gap without."], "caution": "Some of these results are doubtful; see the notes after them.", "structure": {"cell": {"a": 5.969, "b": 6.017, "c": 10.331}, "sites": [["La", "4g", 0, 0.25, 0.3872], ["Au", "4e", 0.25, 0.25, 0], ["O", "4b", 0.25, 0, 0.5], ["Te", "4g", 0, 0.25, 0.7881]], "relaxed_in": "r²SCAN", "starting_structure": "a calculated one from the Open Quantum Materials Database"}, "values": {"electron_frohlich_coupling": 1.14, "electron_polaron_binding_meV": 38, "electron_polaron_mass_m_e": 0.78, "hole_frohlich_coupling": 0.849, "hole_polaron_binding_meV": 28, "hole_polaron_mass_m_e": 0.39, "mean_longitudinal_polar_phonon_meV": 33}, "ground_state": {"method": "r²SCAN", "program": "dft", "energy_above_hull_meV_per_atom": 51, "magnetic_order": "none"}, "notes_on_the_results": {"notes": ["ε∞ is 8.49 and ε₀ is 18.4, and 1/ε∞ − 1/ε₀, as a mean over directions, is 0.0636. The longitudinal polar modes that screen most lie between 11 and 59 meV. One mean stands for them only roughly.", "Electrons, at a point near k = (0.81, 0, 0): the conductivity mass is 0.62, and α uses ⟨√m⟩² = 0.68. Summed over the polar modes, α is 1.14, and with a mean phonon of 33 meV the length √(ħ/2mω) is 13.1 Å. The polaron is bound by 37.7 meV, and its mass is 0.78. With the band's anisotropy, the coupling is taken to add to the polaron's mass as α = 1.27 would in a round band. By direction and band, the masses run from about 0.37 to 1.6 or more, so one mass stands for them only roughly.", "Holes, at the zone-boundary point k = (0, 0, 0.5): the conductivity mass is 0.33, and α uses ⟨√m⟩² = 0.38. Summed over the polar modes, α is 0.85, and with a mean phonon of 33 meV the length √(ħ/2mω) is 17.5 Å. The polaron is bound by 28.2 meV, and its mass is 0.39. With the band's anisotropy, the coupling is taken to add to the polaron's mass as α = 0.99 would in a round band. By direction and band, the masses run from about 0.20 to 1.3 or more, so one mass stands for them only roughly.", "With so narrow a calculated gap, ε∞ and a light band's mass can be far off, and the polarons' values with them.", "The remaining notes are on the crystal's structure and ground state.", "Without spin–orbit coupling, a narrow gap in r²SCAN of a compound of Sb, Te, Hg or Tl can be too wide as well as too narrow."]}, "run_times": {"this_property": ["r²SCAN DFPT Γ-point phonons, permittivity and Born charges with their ground state (8 atoms, 144 k-points, further k-points of its own for the field's response): 30 s on 16 vCPUs (AMD EPYC).", "r²SCAN single point with band energies, 3 runs (8 atoms, 144 k-points): from 17 s (bands at 1 k-point) to 32 s (bands at 99 k-points) on 4 vCPUs (Intel Xeon), summing to 73 s.", "Together these used 13 vCPU-minutes."]}}